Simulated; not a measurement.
{"formula": "C16H24CdN8O8", "space_group": "P-1", "property": "band gap", "method": {"name": "HSE06, without phonons or spin–orbit coupling, but for the values that name the coupling", "program": "dft", "known_error": ""}, "notes": ["Coordinates of k are in the reciprocal axes of the conventional cell."], "structure": {"cell": {"a": 7.541, "b": 7.726, "c": 9.689, "alpha": 93.63, "beta": 95.97, "gamma": 111.38}, "sites": [["Cd", "1a", 0, 0, 0], ["C", "2i", 0.0319, 0.6882, 0.7295], ["C", "2i", 0.1043, 0.4654, 0.3495], ["C", "2i", 0.1024, 0.0273, 0.486], ["C", "2i", 0.2422, 0.347, 0.2027], ["C", "2i", 0.2473, 0.1921, 0.5808], ["C", "2i", 0.3582, 0.6612, 0.9662], ["C", "2i", 0.3791, 0.3164, 0.1217], ["C", "2i", 0.4882, 0.1946, 0.9602], ["O", "2i", 0.0958, 0.8237, 0.1644], ["O", "2i", 0.1961, 0.2809, 0.6707], ["O", "2i", 0.422, 0.2319, 0.5609], ["O", "2i", 0.4558, 0.0337, 0.322], ["N", "2i", 0.0556, 0.2387, 0.1787], ["N", "2i", 0.2764, 0.4849, 0.3059], ["N", "2i", 0.3249, 0.1818, 0.0156], ["N", "2i", 0.4297, 0.5854, 0.8641], ["H", "2i", 0.0039, 0.7881, 0.2318], ["H", "2i", 0.0937, 0.564, 0.4287], ["H", "2i", 0.1151, 0.063, 0.3791], ["H", "2i", 0.1499, 0.9099, 0.4937], ["H", "2i", 0.1848, 0.7497, 0.7264], ["H", "2i", 0.2208, 0.8982, 0.2193], ["H", "2i", 0.2078, 0.6084, 0.9779], ["H", "2i", 0.3511, 0.4724, 0.7909], ["H", "2i", 0.4076, 0.5901, 0.3489], ["H", "2i", 0.4465, 0.1139, 0.4014], ["H", "2i", 0.4862, 0.0989, 0.8737], ["H", "2i", 0.4975, 0.9413, 0.3649]], "relaxed_in": "r²SCAN+rVV10", "starting_structure": "a measured one from the Crystallography Open Database"}, "values": {"band_gap_eV": 3.96, "gap_type": "indirect", "valence_top_at": "zone-boundary point k = (−0.5, 0.5, 0.5)", "conduction_bottom_at": "zone-boundary point k = (0, 0.5, 0)", "least_direct_gap_eV": 4.07, "least_direct_gap_at": "zone-boundary point k = (0, 0.5, 0)", "band_gap_with_spin_orbit_eV": 3.95}, "ground_state": {"method": "r²SCAN+rVV10", "program": "dft", "energy_above_hull_meV_per_atom": 132, "band_gap_eV": 3.22, "magnetic_order": "none"}, "notes_on_the_results": {"notes": ["The gap with spin–orbit coupling is HSE06's, less the 0.01 eV that the coupling takes from the gap in r²SCAN on this structure."]}, "run_times": {"this_property": ["HSE06 single point with band energies (57 atoms, 12 k-points, bands at 6 k-points): 71 s on 16 vCPUs (Intel Xeon).", "r²SCAN single point, 2 runs (57 atoms): 4 s (18 k-points) and 40 s (80 k-points) on 16 vCPUs.", "r²SCAN single point with band energies, 2 runs (57 atoms, 18 k-points): 10 s (bands at 59 k-points) and 44 s (bands at 107 k-points) on 16 vCPUs.", "r²SCAN+SOC single point with band energies (57 atoms, 18 k-points, with a search for the band edges over many further k-points): 18 s on 16 vCPUs (Intel Xeon).", "Together these used 50 vCPU-minutes.", "Of these, the runs added for a study of the band edges with spin–orbit coupling (methods run: r²SCAN, r²SCAN+SOC) used 31 vCPU-minutes.", "A calculation may also rest on runs that weren't added for it."]}}